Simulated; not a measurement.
{"step": "MoBr4* + Si* → MoBr3* + SiBr*", "face": "tetragonal MoSi₂(112)", "about": "Part of a network of reactions for the thermal atomic layer deposition of MoSi2 on itself. The slab was cut from the crystal at rev-vdW-DF2's lattice (a = 3.215, c = 7.867 Å), and is 8.3 Å thick, with its lowest 57% of atoms held and Si outermost. In rev-vdW-DF2 it had the lowest surface energy of 19 endings of 9 low-index faces that aren't polar, each in its smallest cell, at chemical potentials midway between those of the film's equilibria with its two neighbouring solids. In rev-vdW-DF2's tests of this slab with Cl, CO and an adatom, a finer k-mesh than the energies' moved an energy of adsorption by up to 0.02 eV (1.8%), a wider cell (where the site was the same) by 0.03 eV (2.3%), and more held layers by 0.09 eV (7.4%), where the percentages are of those energies' mean size. Its outer atoms shift off their symmetric places, in patterns that lie within 0.02 eV a cell of one another. The film is taken to be this form of the crystal, though it may grow in another, or be amorphous.", "method": "Plane-wave PAW DFT in our DFT code. rev-vdW-DF2 made the structures and vibrations, from starts that learned potentials proposed, and r²SCAN+rVV10, optB88-vdW and RPBE are single points on those structures. optB88-vdW is close kin to rev-vdW-DF2, so their agreement shows little, and RPBE has no dispersion, so it binds large fragments too weakly. A star marks what is adsorbed. Each fragment is alone in its cell on a clean face, where a film that grows is crowded and rough. Energies are electronic, with no zero-point energy unless they say so. The slab is Mo24Si60, with its lowest 48 atoms held, in a cell of 1.24 nm² by 25 Å, with a dipole correction. Its k-mesh is 2×2 shifted for structures and 3×3 for energies, which are extrapolated from a Gaussian smearing of 0.2 eV. Each energy had a search for lower electronic states. rev-vdW-DF2's also tested for a magnet, and the other methods have spin only where it found one. Wavenumbers are with the slab held still, so by the reduced mass the stretch of a bond to one of its atoms is too low, by up to about half where that atom is much the lighter. Reactants and products are each at their lowest found, and apart, from runs that aren't among those timed here. For a metal complex that any cycle doses, a whole silane, H2, O2, O3 and N2O, that is only among the forms in which it lands from the gas. Atoms count as bonded within 1.22 times the sum of their covalent radii plus 0.1 Å, and hollows of different stacking aren't told apart.", "search": "The learned potential PET-MAD began 18 scans and 40 guesses with the bonds half made, and refined the lowest, which it also tried at 24 other places. Another learned potential climbed from 32 copies of the lowest tops. DFT tried 2 of the lowest paths, and a lower one may exist. Moves between sites and conformers are taken to be faster than the step. One calculator jumped between all these structures, which is the likely cause of any warning on its trajectory's energy.", "known_errors": ["Against 15 barriers of small molecules on Ru, Rh, Ir and NiAl, derived from measurements (three are those of functionals that match molecular beams, one of them RPBE), the mean absolute error was 0.41 eV (46% of the mean size) in rev-vdW-DF2, 0.50 (55%) in r²SCAN+rVV10, 0.35 (39%) in optB88-vdW and 0.16 (18%) in RPBE. On average rev-vdW-DF2 put the 7 from the gas 0.56 eV (77%) too low, the 5 splittings on the surface 0.29 eV (31%) too low and the 3 recombinations 0.28 eV (22%) too high. In rev-vdW-DF2, 29 differences between them of over 0.2 eV (0.87 on average) were 58% off, and 86% had the right sign. So rev-vdW-DF2 missed our pass mark (0.2 eV and 25%, with differences under 50% off and 85% right in sign). RPBE met it. Trends between faces are barely tested. No measured case had a halogen, a precursor or a large ligand, or was on Mo or a silicide.", "In all 26 whole reactions that were checked against tabulated enthalpies (of metal halides, carbonyls and RuO₄), all four methods put the way from the gaseous precursor to the film too far uphill, by a mean 1.6 to 1.9 eV a molecule (47% to 57% of the mean size). Their spread doesn't show this error, and how it's shared among the steps is unknown.", "A random 162 steps were searched again on PET-MAD alone, about three times as hard and from another seed. In rev-vdW-DF2 its top was over 0.1 eV lower (about 14% of a typical barrier) in 24, and that much higher in 11. Only 10 of the lower ones were converged saddles that lead to the products, and those were at most 0.5 eV lower.", "As a test of the program alone, VASP made r²SCAN+rVV10 single points on the same structures for 1099 steps of smaller fragments without spin. Its barriers differed from our DFT code's by a mean 0.004 eV (0.6% of their mean size), and by at most 0.03."], "outcome": "The top is a saddle that was converged on DFT's forces, with a negative curvature along its mode. DFT relaxations from its two sides gave the structures before and after it. Those could stop at 0.05 eV/Å, so either may be a shelf and no true minimum.", "top_above_the_reactants_eV": {"r²SCAN+rVV10": 1.28, "optB88-vdW": 0.88, "RPBE": 1.01}, "reaction_energy_eV": {"rev-vdW-DF2": -1.46, "r²SCAN+rVV10": -1.52, "optB88-vdW": -1.3, "RPBE": -1.6, "range": "0.30 eV, 20% of their mean size (0.22 eV without RPBE)", "signs": "agree"}, "rates": {"about": "By transition-state theory, at kT/h over the highest in free energy of the top and the two sides, with no tunnelling, diffusion or count of equivalent paths. Where two fragments meet, a constant is per site, and is to be multiplied by both coverages. The adsorbate's atoms vibrate harmonically on a rigid slab, with imaginary modes and those under 50 cm⁻¹ raised to that, which understates the entropy of what is loosely bound.", "°C": [200, 300, 400], "forward": {"rev-vdW-DF2_zero_point_change_to_the_top_eV": 0.0, "rev-vdW-DF2_prefactor_over_the_top_at_300_°C_per_s": "2.4e+12", "log10_rate_constant_per_s": {"rev-vdW-DF2": [2.3, 4.1, 5.3], "r²SCAN+rVV10": [-1.2, 1.2, 2.8], "optB88-vdW": [3.0, 4.7, 5.8], "RPBE": [1.6, 3.5, 4.8], "range": [4.2, 3.5, 3.0], "range_without_RPBE": [4.2, 3.5, 3.0]}}, "backward": {"rev-vdW-DF2_zero_point_change_to_the_top_eV": -0.02, "rev-vdW-DF2_prefactor_over_the_top_at_300_°C_per_s": "3.8e+12", "log10_rate_constant_per_s": {"rev-vdW-DF2": [-12.8, -8.4, -5.2], "r²SCAN+rVV10": [-17.0, -11.8, -8.1], "optB88-vdW": [-10.5, -6.4, -3.6], "RPBE": [-15.1, -10.2, -6.8], "range": [6.5, 5.4, 4.5], "range_without_RPBE": [6.5, 5.4, 4.5]}}}, "in_rev-vdW-DF2": {"apart": {"MoBr4*": "Mo to 1 Mo and 2 Si; Br to 1 Si (×4)", "Si*": "Si to 1 Mo and 4 Si", "MoBr3*": "Mo to 2 Mo and 5 Si; Br to 1 Si (×3)", "SiBr*": "Si to 1 Mo and 4 Si"}, "along_the_path": {"before": {"eV_against_the_top_on_the_structures_mesh": -0.33, "parting_Mo1–Br3_Å": 2.47, "forming_Br3–Si6_Å": 3.28, "bonded": "Mo to 2 Si; Br to 1 Si (×2); Si to 1 Mo and 2 Si"}, "top": {"eV_against_the_top_on_the_structures_mesh": 0.0, "parting_Mo1–Br3_Å": 3.08, "forming_Br3–Si6_Å": 2.42, "bonded": "Mo to 1 Mo and 2 Si; Br to 1 Si (×2); Si to 1 Mo and 2 Si"}, "after": {"eV_against_the_top_on_the_structures_mesh": -0.52, "parting_Mo1–Br3_Å": 4.75, "forming_Br3–Si6_Å": 2.23, "bonded": "Mo to 1 Mo and 2 Si; Br to 1 Si (×2); Si to 1 Mo and 2 Si"}}, "at_the_top": {"bonds_to_the_slab_Å": {"Mo1–Si(s)": [2.39, 2.44], "Mo1–Mo(s)": [3.2], "Br2–Si(s)": [2.61], "Br5–Si(s)": [2.55], "Si6–Si(s)": [2.35, 2.54], "Si6–Mo(s)": [2.64]}, "own_bonds_Å": {"Mo1–Br2": 2.66, "Mo1–Br3": 3.08, "Mo1–Br4": 2.5, "Mo1–Br5": 2.63, "Br3–Si6": 2.42}, "bader_charge_e": -0.79, "bader_charges_e": {"Mo1": 0.73, "Br2": -0.44, "Br3": -0.51, "Br4": -0.44, "Br5": -0.48, "Si6": 0.36}, "work_function_eV": {"clean": 4.58, "with_it": 5.08}, "d_band_centre_of_the_bonded_atoms_when_clean_eV": -0.28, "largest_move_of_a_slab_atom_Å": 0.57, "wavenumbers_cm-1": "41i 25 35 39 53 71 78 87 102 112 125 133 144 174 215 233 244 318", "structure_Å": "Mo1 0.00 0.00 1.67; Br2 2.23 -1.26 2.37; Br3 -2.51 1.57 2.55; Br4 1.04 1.74 3.14; Br5 -1.74 -1.85 2.33; Si6 -3.76 3.23 1.33; Mo(s) -1.48 -0.03 -1.17; Si(s) 0.83 -0.97 -0.40; Si(s) 0.10 1.75 0.05; Si(s) 3.37 -1.67 0.05; Si(s) -2.85 -1.71 0.03; Mo(s) -4.72 3.15 -1.12; Si(s) -2.27 2.33 -0.51; Si(s) -3.09 5.19 0.22"}}, "doubts": ["Some of these results are doubtful; see the notes after them."], "notes_on_the_results": {"doubts": ["SiBr* moves distant atoms of the slab by up to 0.43 Å, so its energy may include a change of the face itself."]}, "run_times": ["a search for a fragment's poses with the learned potential PET-MAD (89 atoms): 1,270 s on 16 vCPUs (AMD EPYC).", "a search for a step's saddles with the learned potential PET-MAD (90 atoms): 2,112 s on 16 vCPUs (AMD EPYC).", "rev-vdW-DF2 search for a saddle and its ends in our DFT code, with the learned potential PET-MAD choosing the steps, 3 runs (90 atoms): 184 to 3,663 s each on 16 vCPUs (AMD EPYC).", "rev-vdW-DF2 relaxation of a slab in our DFT code (84 atoms): 23 s on 16 vCPUs (AMD EPYC).", "rev-vdW-DF2 single point on a slab in our DFT code, with a search for lower electronic states, 3 runs (84 to 90 atoms): 16 to 372 s each on 16 vCPUs (AMD EPYC).", "r²SCAN+rVV10 single point on a slab in our DFT code, with a search for lower electronic states, 2 runs (84 to 90 atoms): 92 to 177 s each on 16 vCPUs (AMD EPYC).", "optB88-vdW single point on a slab in our DFT code, with a search for lower electronic states, 2 runs (84 to 90 atoms): 29 to 49 s each on 16 vCPUs (AMD EPYC).", "RPBE single point on a slab in our DFT code, with a search for lower electronic states, 2 runs (84 to 90 atoms): 33 to 41 s each on 16 vCPUs (AMD EPYC).", "searches for saddles and their ends with a learned potential, and not DFT (90 atoms): 24 s on one shared H100.", "rev-vdW-DF2 relaxation of a held top in our DFT code, with the learned potential PET-MAD choosing the steps (90 atoms): 165 s on 16 vCPUs (AMD EPYC).", "rev-vdW-DF2 force constants of an adsorbate by finite differences in our DFT code (90 atoms): 944 s on 16 vCPUs (AMD EPYC)."]}